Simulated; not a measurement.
{"formula": "CoNi4Zn", "space_group": "P4/mmm", "property": "altermagnetism and spin splitting", "method": {"name": "r²SCAN", "program": "dft", "known_error": "Its classing of a given order agreed with a second analysis for all 137 antiferromagnets in our tests, so it is as sure as the calculated order and structure."}, "notes": ["These values belong to the calculated collinear order, which may well not be the real one, and another order would have others.", "The remaining notes are on the crystal's structure and ground state.", "r²SCAN puts the magnetic metals Cr, Fe and Co too low in energy beside many of their compounds, so one that has been made can seem unstable, most of all where that element is among its competing phases.", "r²SCAN can give a metal moments that are too large, or that the real one lacks, and can choose the wrong order."], "caution": "The crystal's structure or ground state is in some doubt; see the notes after the results.", "structure": {"cell": {"a": 2.502, "c": 10.418}, "sites": [["Co", "1a", 0, 0, 0], ["Ni", "2g", 0, 0, 0.3279], ["Ni", "2h", 0.5, 0.5, 0.1642], ["Zn", "1d", 0.5, 0.5, 0.5]], "relaxed_in": "r²SCAN", "starting_structure": "a calculated one from the Alexandria database"}, "values": {"is_altermagnet": false, "largest_spin_moment_within_a_sphere_μB": 2.02}, "ground_state": {"method": "r²SCAN", "program": "dft", "energy_above_hull_meV_per_atom": 38, "magnetic_order": "antiferromagnetic", "kind_of_order_is_decided_in_this_method": false}, "notes_on_the_results": {"notes": ["In the calculated order, spins are parallel out to 6.60 Å, and opposed in all of the Ni2–Ni2 pairs at 7.00 Å and in none of the Co–Co pairs at 7.08 Å. That leaves out the Ni atoms with smaller moments. An element's sites are numbered as they come in the structure. The real crystal's pattern can be another.", "It isn't an altermagnet, since a translation takes one spin's atoms to the other's, which makes the two spins' bands the same at every k-point. None of the orders that were searched is one.", "The remaining notes are on the crystal's structure and ground state.", "The magnetic order is undecided, since the lowest states are too close to rank with confidence."]}}